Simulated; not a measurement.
{"property": "adsorption energy", "adsorbate": "Mo(CO)6", "adsorbate_name": "hexacarbonylmolybdenum", "adsorbate_formula": "C6MoO6", "surface": "bare monoclinic HfO₂(-111)", "series": ["Adsorption of the metal carbonyls on bare monoclinic HfO₂(-111), changing the metal", "Adsorption of compounds of Mo on bare monoclinic HfO₂(-111), changing the ligands", "Adsorption of Mo(CO)6 on bare oxides, changing the oxide", "Adsorption of Mo(CO)6 on monoclinic HfO₂(-111), changing how the surface is ended"], "definition": "The energy of the slab with one adsorbate, less those of the relaxed clean slab and the free adsorbate, so that a negative one means binding. It has no zero-point, thermal or spin–orbit term.", "method": "Plane-wave PAW DFT, with a dipole correction and Gaussian smearing of 0.01 eV, extrapolated to none. r²SCAN+rVV10 relaxed the slabs at a cutoff of 570 eV with the Γ point. rev-vdW-DF2, RPBE-D3, HSE06-D3 and ωB97M-V are self-consistent single points on those structures, at 510 eV (570 for ωB97M-V). D3 is the dftd3 library's, with zero damping for RPBE and Becke–Johnson damping for HSE06. The free adsorbate is in a box, at Γ, relaxed from a conformer that the learned potential OrbMol chose. The DFT code's cutoffs are the middle of a smooth edge, and its single points have its search for lower electronic states. The slab's runs have no spin, and that with the adsorbate was tested for a magnetic state.", "slab": "The slab was cut from the bulk crystal, with 3 trilayers, of which the lowest is held. Its back is bare and relaxed. Its cell has 72 O and 36 Hf, and one adsorbate on one side, which is 0.76 per nm².", "search": "The learned potential PET-MAD with D3 and another learned potential proposed poses from 240 starts and 64 further moves. DFT took a few steps in 10 trials, and went on to relax 4. The search was for the whole molecule, and didn't look for its reactions, whose products may lie much lower. Starts were put in contact, so a barrier may lie between the gas and a structure here.", "known_errors": "Against 25 measured energies of small molecules on bare MgO, TiO₂ and ZnO, r²SCAN+rVV10 passed our check. It missed them by 0.12 eV on average (20% of their mean), always binding too strongly, and changes between like cases by 0.08 eV (23%). The other methods' errors in the energies were 9% in rev-vdW-DF2, 17% in RPBE-D3, 24% in HSE06-D3 and 19% in ωB97M-V. None of those adsorbates had Mo, so this case counts as unchecked. In 76 adsorptions of molecules on silicon and, less often, its oxide and nitride, mostly weak ones, the mean differences from our values corrected to CCSD(T) were 8% (0.05 eV) for r²SCAN+rVV10, 10% for rev-vdW-DF2, 12% for ωB97M-V, 15% for RPBE-D3 and 17% for HSE06-D3. In 70 random cases, two searches that were at least as thorough as this one differed by over 0.05 eV in five (by up to 1.2 eV, or about 50%), and in a sixth only one of them found a minimum with the molecule whole. So a lower structure is missed in a few per cent or more. In 25 cases, 1.3 to 2 times the area moved the energy by 0.02 eV on average (1%), and 0.19 at most. In 27 cases on nine crystalline faces, a slab half as thick again moved it by 0.01 eV on average (1%) and 0.08 at most, but on rutile TiO₂(110) the thickness moved it by up to 0.3 eV (12%).", "adsorption_energy_eV": {"r²SCAN+rVV10": -1.53, "rev-vdW-DF2": -1.05, "RPBE-D3": -0.64, "HSE06-D3": -1.61, "ωB97M-V": -1.34}, "agreement": "The 5 functionals agree on the sign. They span 0.97 eV, or 63% of r²SCAN+rVV10's value.", "log10_of_the_desorption_rate_per_s": {"about": "Only an estimate, which takes the binding energy for the barrier. Its prefactor of 1e16 per second is assumed, and could be off by two or three powers of ten. Each 0.1 eV of error in the energy is about another, and r²SCAN+rVV10 mostly binds too strongly, so the true rate is probably higher, and may lie outside the range. A reaction may come first.", "150 °C": {"r²SCAN+rVV10": -2, "range_over_the_functionals": [-3, 8]}, "300 °C": {"r²SCAN+rVV10": 3, "range_over_the_functionals": [2, 10]}}, "in_r²SCAN+rVV10": {"geometry": {"about": "A bond here is a distance within 0.4 Å of the sum of two covalent radii, or 0.3 Å with H.", "binding": "3 of its O are each bonded to 1 Hf of the surface; 1 of its C is bonded to 1 O of the surface.", "bonds_to_the_surface": {"adsorbate O (which had bonds to 1 C) to surface Hf (which had bonds to 6 O)": {"ang": [2.19, 2.38, 2.48], "bond_index_ICOBI": [0.47, 0.24, 0.2]}, "adsorbate C (which had bonds to 1 Mo and 1 O) to surface O (which had bonds to 2 Hf)": {"ang": [1.33], "bond_index_ICOBI": [1.15]}}, "height_of_its_lowest_C_over_the_outermost_O_ang": 1.23, "its_most_changed_bonds_free_and_adsorbed_ang": {"Mo–C": [[2.054, 2.204], [2.054, 1.987], [2.054, 1.989], [2.054, 2.091]], "C–O": [[1.141, 1.273], [1.141, 1.172], [1.141, 1.171], [1.141, 1.137]]}, "angles_free_and_adsorbed_deg": {"at its bonded C": [[179.9], [128.3]]}, "largest_move_in_the_slab_but_for_H_ang": {"Hf": 0.23}, "shortest_distance_to_its_periodic_images_ang": 7.33}, "parts_of_the_energy_eV": {"straining_the_slab": 1.54, "straining_the_adsorbate": 1.97, "joining_the_two_in_those_shapes": -5.04}, "rVV10's_term_within_the_whole_eV": -0.63, "bader_charges_e": {"net_on_the_adsorbate's_atoms": -0.2, "at_its_closest_bonds_before_and_after": {"adsorbate C (which had bonds to 1 Mo and 1 O)": [0.93, 1.24], "surface O (which had bonds to 2 Hf)": [-1.25, -1.31], "adsorbate O (which had bonds to 1 C)": [-1.18, -1.25], "surface Hf (which had bonds to 6 O)": [2.69, 2.73]}}, "dipole_of_the_free_adsorbate_debye": 0.0, "shift_of_the_vacuum_level_on_adsorption_eV": 0.55, "other_relaxed_structures": [{"binding": "2 of its O are each bonded to 1 Hf of the surface; 1 of its C is bonded to 1 O of the surface; 1 of its C is bonded to 1 Hf of the surface.", "closest_bonds": ["adsorbate O (which had bonds to 1 C) to surface Hf (which had bonds to 6 O), 2.24 Å", "adsorbate C (which had bonds to 1 Mo and 1 O) to surface O (which had bonds to 2 Hf), 1.34 Å"], "energy_from_the_same_zero_eV": -1.36}], "structure": {"about": "In Å, from the slab's nearest atom, with z along the outward normal.", "cell_ang": [[11.87, 0.0, 0.0], [-4.945, 11.033, 0.0], [0.0, 0.0, 30.0]], "adsorbate": ["Mo 0.29 -1.33 2.79", "C -1.08 -0.44 4.10", "O -1.80 0.01 4.85", "C -0.54 -0.04 1.22", "O -1.61 0.66 1.25", "C -1.07 -2.49 1.92", "O -1.85 -3.01 1.23", "C 1.62 0.23 2.97", "O 2.34 1.11 2.88", "C 0.85 -2.51 4.37", "O 1.13 -3.17 5.26", "C 1.77 -2.23 1.81", "O 2.70 -2.78 1.36"], "nearest_atoms_of_the_slab": ["O 0.00 0.00 0.00", "Hf -1.85 0.95 -0.91", "Hf -2.34 -3.06 -1.11", "Hf 3.88 -2.82 -0.82", "O 2.74 -0.88 -0.56", "O 2.68 -4.73 -0.65", "O -2.92 -0.99 -0.64", "O -0.29 -2.47 -1.16", "O -3.54 -4.63 -0.50", "O -1.10 -4.82 -1.01", "O -2.90 2.79 -0.51", "O -0.46 2.51 -0.99", "O 5.43 -3.69 0.00", "Hf 0.98 -0.91 -1.63", "O 2.03 -2.71 -2.19", "O -0.79 0.06 -2.46", "O 5.16 -1.13 -0.92", "Hf 0.80 -4.29 -1.49"]}}, "orbital_levels_from_the_vacuum_eV": {"about": "A thin slab's edges differ from a thick crystal's, and may be those of either face. An empty level within 1.2 eV of the vacuum is left out.", "r²SCAN+rVV10": {"clean_slab_over_the_whole_zone": {"highest_filled": -6.84, "lowest_empty": -2.36}, "free_adsorbate": {"highest_filled": -6.56, "lowest_empty": -2.65}, "clean_slab_on_the_mesh": {"highest_filled": -6.86, "lowest_empty": -2.3}, "with_the_adsorbate_on_the_mesh": {"highest_filled": -6.25, "lowest_empty": -3.01, "shares_of_those_on_the_adsorbate": [0.95, 0.86]}}, "HSE06": {"clean_slab_over_the_whole_zone": {"highest_filled": -7.52, "lowest_empty": -1.91}, "free_adsorbate": {"highest_filled": -6.91, "lowest_empty": -2.27}, "with_the_adsorbate_on_the_mesh": {"highest_filled": -6.6, "lowest_empty": -2.62, "shares_of_those_on_the_adsorbate": [0.96, 0.88]}}}, "runs_below": "They are those on the slab with its adsorbate, and any that ran out of memory. The references' had like inputs, and are left out with their warnings. The first steps were stopped after six on purpose, which the DFT code can call a failure.", "run_times": ["relaxations with a learned potential, and not DFT (121 atoms): 58 s on one shared H100.", "search for poses with the learned potential PET-MAD-S 1.6.0 and D3 (121 atoms): 2,198 s on 16 vCPUs (AMD EPYC).", "r²SCAN+rVV10 first steps from several poses in the DFT code, 3 runs (121 atoms): 280 to 776 s each on 8 vCPUs (AMD EPYC).", "r²SCAN+rVV10 relaxation, 4 runs (121 atoms): 317 to 507 s each on 8 vCPUs (AMD EPYC).", "r²SCAN+rVV10 single point, 3 runs (121 atoms): 325 to 523 s each on 8 vCPUs (AMD EPYC).", "rev-vdW-DF2 and RPBE single points (121 atoms): 87 s on 8 vCPUs (AMD EPYC).", "HSE06 single point (121 atoms): 25 s on one H200.", "ωB97M-V single point (121 atoms): 33 s on one H200."]}